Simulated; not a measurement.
{"material": "amorphous SiO₂/largely crystalline HfO₂ with an oxide layer of In, at 3.6×10¹⁴ cations/cm²", "family": "thinner and thicker dipole layers between amorphous silica and largely crystalline hafnia", "design": {"dopant": "In", "codopant": null, "share": 50, "cations": 4}, "added_cations_1e14_per_cm2": {"In": 3.63}, "method": "Learned potentials made this structure. NEP89 quenched the two films, and PET-MAD relaxed them, and then, with every mass set to 25 u, melted the middle of the stack at 5000 K, held it at 3200 K for 4.5 ps, cooled it to 1400 K in 9 ps and then to 100 K, and relaxed it. r²SCAN at 500 eV (PAW, Γ point, dipole correction) then relaxed it for up to 12 steps, towards 0.12 eV/Å. Atoms tagged 0 stayed where the potentials put them, and those tagged 2 moved as one body. The undoped stacks' and crystalline oxides' values were calculated beforehand in the DFT code, with the same PAW files. A threshold shift is the vacuum step of a blank, which is the same stack with a layer of HfO₂, less this stack's. The blank's layer has as many cations as this one. What HSE06 adds to the blank is taken from a blank with eight. No cell was tested for whether bonds still join the silica to the hafnia.", "check_against_measurements": "At this dose the method failed its check. With La, Al and Y, mean shifts from the blank were 0.165 V off, where predicting no shift gives 0.166, though the three came out in the measured order. From the stack with no layer, which wasn't the check's zero, they were 0.05 V off. The measured values were interpolated or scaled from other doses, and the other elements and quantities are unchecked at this one. No measured shift was compared for In.", "limits": "There is no silicon channel, gate metal or fixed charge, and the layer was put at the interface by hand. The potentials have no explicit long-range electrostatics. PET-MAD's energies favour large dipoles more than r²SCAN's do, so it probably exaggerates differences between layers. The slab's free faces can set its gap. The melt's height is fixed by an assumed volume for each oxide, which the added thickness mostly repeats.", "note": "This is one small glass. Its step scatters from glass to glass by 0.6 to 1.2 V, depending on the layer, so only the mean of many is a prediction. A state's shares are as the DFT code divides it among the atoms, and another division would give other shares.", "zero_of_the_shifts": "The blank only adds HfO₂ to HfO₂, which should shift nothing, yet its vacuum step lies 0.21 ± 0.05 V from that of the stack with no layer, for an unknown cause. So the zero of these shifts is unsure by about that much, and those from the blank were mostly more negative than the measured ones. This layer's mean shift is negative from the blank and positive from the stack with no layer, so the calculation doesn't show which way it moves a threshold.", "threshold_shift_of_all_cells_V": {"mean": -0.152, "standard_error": 0.062, "cells": 127, "mean_from_the_stack_with_no_layer": 0.06}, "r2SCAN": {"vacuum_step_hafnia_less_silica_eV": -2.814, "slab_gap_eV": 3.107, "highest_filled_state_shares": {"O": 0.95, "Si": 0.03, "Hf": 0.01, "In": 0.01}, "lowest_empty_state_shares": {"O": 0.52, "Si": 0.01, "Hf": 0.16, "In": 0.32}, "threshold_shift_V": 0.443, "largest_force_left_eV_per_angstrom": 0.093, "dopants": {"In": {"effective_coordination_number": 4.11, "oxygen_bond_angstrom": 2.087, "share_of_its_oxygens_on_Si": 0.38, "share_of_its_oxygens_on_Hf": 0.75}}, "Si_O_Si_bridges": 40, "oxygens_on_one_Si": 16, "O_O_bonds": 0}, "structure_from_the_learned_potentials": {"cell_angstrom": [10.5, 10.5, 28.0], "elements": "O O Si O Si Si Si O O O O Si O O O O O O O Si O Si O Si O Si Si O O Si O Si O O O O O Si O O Si O Si Si O O Si O O O O Si Si O O O Si O Si O O O O O O O O Si O Si Si O O O O O Hf O O Hf Hf Hf O O Hf O O O O O Hf O O Hf Hf Hf Hf O O O O O Hf O Hf O O O Hf O O O O O O O Hf Hf Hf Hf Hf O Hf Hf O O O O O O Hf O O Hf O O O Hf O O Hf O O O In O In O O O In O In O", "tags": "1010111001001001011010101001001001000011101110100000010011100111011000101121211111112112222112121211112112212112222211111121211111112111122111111111111111", "positions_angstrom": [[3.383, 1.289, 9.957], [4.858, 1.587, 7.605], [5.068, 6.99, 9.471], [4.294, 5.002, 6.683], [9.171, 2.419, 12.226], [4.215, 1.553, 11.352], [0.654, 9.323, 13.315], [9.667, 4.363, 6.088], [8.791, 8.791, 8.231], [0.273, 2.589, 12.467], [9.619, 6.216, 7.751], [8.195, 3.984, 6.708], [4.576, 6.177, 10.822], [8.882, 0.385, 5.136], [7.023, 5.058, 6.352], [10.138, 4.86, 10.137], [2.601, 3.229, 5.872], [5.208, 0.224, 11.424], [0.154, 9.587, 11.775], [2.325, 1.642, 5.972], [2.123, 6.141, 16.353], [7.65, 1.052, 5.982], [5.591, 8.388, 12.585], [9.894, 7.629, 8.487], [7.617, 7.235, 13.854], [5.708, 5.776, 6.94], [1.197, 8.036, 6.211], [1.611, 6.173, 11.423], [0.794, 8.129, 7.809], [0.125, 5.529, 6.657], [5.766, 8.394, 9.974], [8.999, 10.402, 8.237], [2.305, 1.253, 7.575], [5.246, 5.526, 16.364], [0.942, 1.291, 5.23], [7.701, 0.554, 7.534], [5.988, 5.991, 8.528], [3.509, 1.893, 8.482], [1.866, 8.255, 13.394], [9.703, 6.356, 12.356], [5.019, 9.152, 11.221], [0.524, 9.231, 5.359], [9.283, 7.061, 13.73], [7.088, 8.682, 13.141], [8.037, 8.994, 11.853], [8.339, 3.732, 8.305], [3.894, 1.448, 16.505], [3.242, 3.494, 8.492], [4.696, 9.592, 7.048], [5.389, 7.23, 6.278], [7.774, 2.646, 5.929], [4.857, 0.524, 6.347], [4.173, 8.086, 6.956], [7.572, 5.168, 10.497], [3.883, 7.493, 8.45], [3.593, 0.827, 5.363], [8.663, 4.179, 9.863], [8.811, 0.843, 12.356], [0.055, 6.175, 10.982], [1.544, 5.079, 7.317], [6.196, 0.616, 5.449], [8.704, 2.817, 10.729], [5.147, 2.801, 11.07], [10.134, 7.44, 10.058], [0.556, 6.672, 5.591], [9.135, 0.137, 9.843], [2.478, 4.093, 14.071], [10.387, 0.167, 5.716], [2.803, 8.039, 6.095], [2.924, 4.26, 7.087], [9.164, 10.112, 11.385], [10.269, 0.291, 7.326], [5.04, 2.77, 19.609], [8.519, 1.096, 20.002], [6.096, 4.51, 21.04], [7.266, 3.155, 18.439], [1.822, 6.256, 22.017], [5.064, 6.218, 19.608], [8.286, 3.187, 13.34], [9.175, 7.97, 18.098], [6.749, 9.855, 16.224], [1.608, 2.066, 13.811], [3.249, 7.742, 18.198], [8.49, 7.991, 20.04], [9.507, 1.007, 21.795], [10.023, 6.196, 17.585], [0.965, 0.209, 14.052], [6.095, 1.009, 21.047], [8.293, 2.757, 22.141], [3.151, 8.008, 21.978], [6.984, 6.262, 20.422], [5.62, 4.625, 13.449], [9.839, 2.674, 17.564], [1.822, 9.753, 22.02], [4.099, 7.99, 20.108], [6.985, 2.758, 20.422], [1.662, 2.65, 18.123], [8.291, 6.252, 22.137], [7.482, 6.312, 18.232], [3.466, 1.252, 18.12], [2.435, 9.272, 16.331], [2.605, 9.761, 20.078], [9.508, 4.508, 21.782], [3.316, 4.317, 18.234], [3.568, 7.694, 16.104], [3.147, 1.005, 21.968], [0.07, 2.749, 21.079], [7.044, 9.784, 14.297], [6.985, 9.759, 20.425], [8.532, 4.61, 20.042], [2.585, 6.193, 20.164], [8.29, 9.753, 22.148], [0.069, 6.255, 21.081], [0.069, 9.753, 21.09], [6.094, 8.009, 21.049], [0.782, 4.502, 22.855], [4.038, 4.519, 20.183], [4.095, 0.982, 20.144], [4.279, 4.659, 14.724], [9.034, 4.463, 18.068], [3.084, 7.133, 12.292], [3.226, 1.676, 12.643], [9.507, 8.008, 21.791], [7.081, 6.472, 16.164], [3.149, 4.509, 21.967], [3.754, 6.611, 14.259], [2.367, 1.839, 16.048], [0.813, 0.928, 18.643], [10.134, 9.658, 17.437], [8.115, 8.17, 16.393], [1.578, 6.155, 18.305], [5.057, 9.742, 19.583], [0.781, 1.008, 22.864], [9.177, 0.822, 18.038], [5.578, 8.06, 16.188], [4.681, 2.852, 16.039], [0.23, 3.144, 15.163], [1.821, 2.754, 22.015], [0.78, 8.002, 22.862], [7.58, 9.828, 18.375], [1.643, 9.584, 18.121], [0.718, 4.358, 18.672], [7.9, 4.531, 16.3], [2.536, 2.684, 20.122], [0.889, 5.073, 14.976], [9.88, 8.536, 14.0], [5.931, 4.571, 11.447], [0.713, 7.944, 18.832], [8.036, 1.054, 16.338], [9.647, 6.069, 14.929], [5.488, 3.871, 17.632], [3.473, 8.704, 11.206], [8.67, 2.79, 15.271], [4.955, 0.288, 16.199]]}, "structure_after_r2SCAN": {"cell_angstrom": [10.5, 10.5, 28.0], "elements": "O O Si O Si Si Si O O O O Si O O O O O O O Si O Si O Si O Si Si O O Si O Si O O O O O Si O O Si O Si Si O O Si O O O O Si Si O O O Si O Si O O O O O O O O Si O Si Si O O O O O Hf O O Hf Hf Hf O O Hf O O O O O Hf O O Hf Hf Hf Hf O O O O O Hf O Hf O O O Hf O O O O O O O Hf Hf Hf Hf Hf O Hf Hf O O O O O O Hf O O Hf O O O Hf O O Hf O O O In O In O O O In O In O", "tags": "1010111001001001011010101001001001000011101110100000010011100111011000101121211111112112222112121211112112212112222211111121211111112111122111111111111111", "positions_angstrom": [[3.412, 1.277, 9.955], [4.858, 1.587, 7.605], [5.102, 7.027, 9.434], [4.294, 5.002, 6.683], [9.303, 2.404, 12.126], [4.328, 1.575, 11.28], [0.775, 9.307, 13.242], [9.667, 4.363, 6.088], [8.791, 8.791, 8.231], [0.41, 2.553, 12.33], [9.619, 6.216, 7.751], [8.195, 3.984, 6.708], [4.676, 6.219, 10.808], [8.882, 0.385, 5.136], [7.023, 5.058, 6.352], [10.269, 4.812, 10.061], [2.601, 3.229, 5.872], [5.338, 0.263, 11.335], [0.278, 9.586, 11.706], [2.325, 1.642, 5.972], [2.302, 6.077, 16.149], [7.65, 1.052, 5.982], [5.697, 8.426, 12.483], [9.894, 7.629, 8.487], [7.729, 7.191, 13.658], [5.708, 5.776, 6.94], [1.197, 8.036, 6.211], [1.763, 6.176, 11.264], [0.794, 8.129, 7.809], [0.125, 5.529, 6.657], [5.831, 8.427, 9.884], [8.999, 10.402, 8.237], [2.305, 1.253, 7.575], [5.441, 5.447, 16.171], [0.942, 1.291, 5.23], [7.701, 0.554, 7.534], [5.988, 5.991, 8.528], [3.509, 1.893, 8.482], [1.983, 8.233, 13.332], [9.952, 6.24, 12.342], [5.106, 9.198, 11.132], [0.524, 9.231, 5.359], [9.394, 7.026, 13.617], [7.212, 8.659, 12.992], [8.168, 8.975, 11.726], [8.339, 3.732, 8.305], [4.101, 1.354, 16.302], [3.242, 3.494, 8.492], [4.696, 9.592, 7.048], [5.389, 7.23, 6.278], [7.774, 2.646, 5.929], [4.857, 0.524, 6.347], [4.173, 8.086, 6.956], [7.738, 5.221, 10.49], [3.883, 7.493, 8.45], [3.593, 0.827, 5.363], [8.766, 4.186, 9.818], [8.932, 0.834, 12.321], [0.194, 6.133, 10.889], [1.544, 5.079, 7.317], [6.196, 0.616, 5.449], [8.784, 2.806, 10.656], [5.207, 2.848, 10.943], [10.159, 7.411, 10.052], [0.556, 6.672, 5.591], [9.222, 0.172, 9.816], [2.581, 4.111, 13.901], [10.387, 0.167, 5.716], [2.803, 8.039, 6.095], [2.924, 4.26, 7.087], [9.288, 10.117, 11.33], [10.269, 0.291, 7.326], [5.286, 2.634, 19.388], [8.766, 0.96, 19.8], [6.338, 4.372, 20.827], [7.518, 2.988, 18.247], [2.063, 6.118, 21.804], [5.306, 6.084, 19.395], [8.446, 3.2, 13.24], [9.406, 7.827, 17.89], [6.944, 9.741, 16.078], [1.74, 2.057, 13.692], [3.473, 7.621, 17.999], [8.733, 7.855, 19.836], [9.748, 0.869, 21.582], [10.264, 6.055, 17.386], [1.066, 0.202, 13.975], [6.336, 0.871, 20.834], [8.534, 2.619, 21.928], [3.393, 7.87, 21.765], [7.226, 6.124, 20.209], [5.794, 4.577, 13.342], [10.076, 2.538, 17.381], [2.064, 9.615, 21.807], [4.341, 7.852, 19.898], [7.227, 2.62, 20.209], [1.891, 2.533, 17.914], [8.532, 6.113, 21.924], [7.729, 6.179, 18.038], [3.69, 1.14, 17.916], [2.677, 9.208, 16.158], [2.846, 9.628, 19.875], [9.75, 4.37, 21.569], [3.549, 4.194, 18.023], [3.784, 7.617, 15.914], [3.389, 0.867, 21.755], [0.312, 2.611, 20.865], [7.234, 9.735, 14.165], [7.227, 9.621, 20.212], [8.776, 4.463, 19.835], [2.83, 6.063, 19.96], [8.532, 9.615, 21.934], [0.311, 6.117, 20.868], [0.31, 9.615, 20.877], [6.336, 7.871, 20.836], [1.024, 4.364, 22.641], [4.276, 4.379, 19.962], [4.337, 0.852, 19.929], [4.413, 4.59, 14.565], [9.27, 4.331, 17.87], [3.197, 7.14, 12.183], [3.404, 1.682, 12.619], [9.749, 7.87, 21.577], [7.304, 6.354, 15.92], [3.391, 4.371, 21.753], [3.944, 6.565, 14.087], [2.569, 1.787, 15.876], [1.048, 0.8, 18.451], [10.37, 9.516, 17.239], [8.309, 8.057, 16.217], [1.81, 6.022, 18.106], [5.299, 9.606, 19.364], [1.023, 0.87, 22.651], [9.43, 0.686, 17.844], [5.8, 7.952, 16.003], [4.892, 2.751, 15.835], [0.389, 3.143, 15.031], [2.062, 2.616, 21.802], [1.022, 7.864, 22.649], [7.822, 9.698, 18.192], [1.866, 9.456, 17.938], [0.946, 4.232, 18.497], [8.028, 4.364, 16.157], [2.781, 2.549, 19.919], [0.965, 5.094, 14.775], [10.002, 8.489, 13.901], [6.047, 4.59, 11.32], [0.938, 7.806, 18.646], [8.264, 0.916, 16.176], [9.643, 6.03, 14.852], [5.787, 3.763, 17.385], [3.561, 8.754, 11.148], [8.847, 2.656, 15.119], [5.163, 0.189, 16.013]]}, "run_times": ["melt and quench of 2 cells with the learned potential PET-MAD, 64 runs (154 atoms): 1,990 to 5,156 s each on 4 vCPUs (AMD EPYC, Intel Xeon).", "r²SCAN relaxation, 127 runs (154 atoms): 94 to 569 s each on 16 vCPUs (AMD EPYC, Intel Xeon).", "HSE06 single point, 4 runs (154 atoms): 332 to 412 s each on 16 vCPUs (AMD EPYC)."]}